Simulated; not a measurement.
{"formula": "Lu", "space_group": "R-3m", "property": "optical response and colour of a metal", "method": {"name": "r²SCAN", "program": "dft", "known_error": "In our tests on 21 metals, its reflectance near 633 nm missed the measured one by 4 percentage points in the median, but by 19 to 28 in copper, TiN and AuAl₂, and in an earlier test by 38 in VN."}, "notes": ["The spectrum is that of independent particles, without local fields or spin–orbit coupling. The free electrons' damping isn't calculated, but taken as 0.1 eV. The transitions between bands are smeared by 0.1 eV, and their lifetimes, which would smooth peaks and dips, are left out.", "A reflectance is a flat surface's at normal incidence, and the colour is that of its mirror reflection in daylight. They and ε are means over polarisations. The film is free-standing and has that mean ε, and the sunlight is AM1.5G. The sphere is far smaller than the wavelength, and a value for a range is a mean over photon energy.", "These are the figures of the magnetic order that is given, and can change much with that order. The plasma energy and colour can be far off if the moments are false.", "The lowest plasmon is taken as the first energy at which ε₁ rises through zero with an ε₂ under 2, or under 5 if that zero is sharp. The strongest peak of energy loss can lie far higher. Over 8 eV ε₁ often grazes zero, so the plasmon can be many eV wide, and another zero could have counted. Its energy hasn't been tested against measurement.", "The remaining notes are on the crystal's structure and ground state.", "A real form can lie above another if it is made at high pressure or temperature. DFT can also misrank two forms, as r²SCAN puts rutile above anatase, and hcp Co above bcc.", "r²SCAN can give a metal moments that are too large, or that the real one lacks, and can choose the wrong order."], "structure": {"cell": {"a": 3.466, "c": 25.128}, "sites": [["Lu", "3a", 0, 0, 0], ["Lu", "6c", 0, 0, 0.2221]], "relaxed_in": "r²SCAN", "starting_structure": "a calculated one from the Materials Project"}, "values": {"unscreened_plasma_energy_of_free_electrons_eV": 3.01, "least_unscreened_plasma_energy_over_polarisations_eV": 1.91, "polarisation_of_plasmon_and_onset": "across c", "lowest_plasmon_eV": 13.46, "interband_onset_eV": null, "reflectance_percent": {"450 nm": 52, "550 nm": 52, "633 nm": 53, "650 nm": 54}, "permittivity_at_633_nm": {"ε1": -0.79, "ε2": 19}, "interband_ε2": {"0.5 eV": 51, "0.75 eV": 32, "1 eV": 25, "1.25 eV": 21, "1.5 eV": 23, "2 eV": 18, "3 eV": 13, "5 eV": 3.3}, "plasmonic_quality_−ε1/ε2_at_633_nm": 0.04, "colour_CIELAB": {"L*": 77, "a*": 1, "b*": 1, "C*": 2}, "sunlight_absorbed_by_an_opaque_piece_percent": 46, "daylight_through_a_10_nm_film_percent": 27, "width_of_hyperbolic_range_eV": 0.08, "absorption_of_a_small_sphere_in_water_um2_per_um3": {"400 to 700 nm": 17, "700 to 1350 nm": 5.5}, "mean_interband_ε2_from_800_to_2500_nm": 28}, "ground_state": {"method": "r²SCAN", "program": "dft", "energy_above_hull_meV_per_atom": 14, "magnetic_order": "antiferromagnetic"}, "notes_on_the_results": {"notes": ["The free electrons' plasma energy is 3.01 eV (3.4 across c and 1.9 along c). The plasmon is given for light polarised across c, where the crystal conducts best. That polarisation's ε₁ first rises through zero at 0.69 eV, but with an ε₂ of 20 that is too damped to count as a plasmon. The lowest zero that is sharp, or has little loss, is the plasmon at 13.46 eV.", "Up to 8 eV, the mean ε₂ of the transitions between bands has local peaks of 49 at 0.6 eV and 4.1 at 6.8 eV. For light polarised across c, the ε₂ of the transitions between bands is already over 1 at 0.3 eV, the lowest energy that is looked at, so no onset is given. A clear window, in which it stays under 1 just above the plasmon, is looked for only where the plasmon lies under 5 eV.", "At 633 nm, by axis, ε is −1.9 + 20i across c and 1.4 + 16i along c. Depending on the polarisation, it reflects 56% across c and 48% along c, a contrast of 8 points.", "Between 0.5 and 5 eV, a small sphere of it in water absorbs with its most prominent peak at 4.63 eV, where its cross-section for each volume is 119 μm² per μm³ and ε is −2.2 + 3.6i for the polarisation that absorbs most. The sphere's plasmon needs ε₁ near −3.5 and a small ε₂.", "From 0.3 eV, the lowest energy that is looked at, to 0.38 eV the crystal is hyperbolic: ε₁ is negative for one polarisation and positive for another, and in both larger in size than ε₂. The loss matters least at 0.30 eV, where ε is −77 + 46i across c and 80 + 39i along c. Its upper end is set by the negative ε₁, and just beyond it ε is −33 + 35i across c.", "The remaining notes are on the crystal's structure and ground state.", "Another structure of this formula, a measured one (COD 1538083) in space group P6_3/mmc, lies 14 meV per atom below the crystal."]}, "run_times": {"this_property": ["r²SCAN single point with independent-particle optics (3 atoms, 2,700 k-points, 79 bands, k·p interpolation between the k-points, spin-polarised): 3.9 min on 4 vCPUs (AMD EPYC)."]}}